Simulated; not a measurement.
{"formula": "InAl3As4", "space_group": "P-43m", "property": "a dopant's or impurity's charge states, levels and formation energy", "of": {"defect": "interstitial K"}, "series": ["Guests between the atoms in InAl3As4 (P-43m)", "K between the atoms in different crystals"], "results": {"r²SCAN": {"method": {"name": "r²SCAN supercell at one k-point, searched from several starting structures in PBEsol, corrected for its size, and set against HSE06's band edges, with the energies of the states that are stable or nearly so from a larger supercell of 96 atoms", "program": "VASP 6.6.1 for the supercells and the alignment of the band edges, and our DFT code for the host's permittivities, gap in HSE06 and competing phases, with our own scripts for the search, the relaxations and the size correction", "known_error": "As it's run here, against 10 measured levels of interstitials (all in Si or Ge), this method was 0.08 eV off on average, or 7% of the gap (18% at worst), where guessing mid-gap is 27% off. Any that it didn't find in the gap (2) count as at its edge. That passed our mark. The tests of the method as it's run here weren't blind: the calculation, and our rules for which values count, were refined after results on those cases had been seen, though nothing was fitted to them. Formation energies were checked only for 8 interstitial 3d metals in Si, and were 0.43 eV (16%) from measured ones on average, and mostly too low.", "formation_energies": "They are VASP's, all shifted by under 0.01 eV, which is our DFT code's difference from it on single points at a charge of +1, each with its own elements. That is because VASP's PAW files here are lighter."}, "values": {"host_band_gap_in_HSE06_eV": 2.15, "stable_charges": [1], "further_charges_may_be_stable": true, "transition_levels": [], "formation_energy_with_fermi_level_at_valence_band_top_eV": {"+1": 2.25}, "formation_energy_with_fermi_level_in_mid_gap_eV": 3.33, "growth_for_these_energies": {"favours_the_defect": "most", "chemical_potentials_from_elements_at_0_K_eV": {"K": -0.97}, "in_equilibrium_with": ["the phases into which the crystal would decompose, in its place", "solid InAs from the Materials Project", "solid KInAs from Alexandria"]}}, "bader_charges": {"method": "Bader's partition of r²SCAN's density in our DFT code, on VASP's structures and spins, in units of e. They are usually much smaller than formal charges.", "by_the_cell's_charge": {"+1": {"guest": 0.6, "nearest_neighbours": [{"element": "In", "count": 1, "mean_charge": 0.78, "in_the_perfect_crystal": 0.83}, {"element": "Al", "count": 3, "mean_charge": 1.99, "in_the_perfect_crystal": 2.09}, {"element": "As", "count": 6, "mean_charge": -1.74, "in_the_perfect_crystal": -1.78}]}, "−1": {"guest": 0.64, "nearest_neighbours": [{"element": "In", "count": 1, "mean_charge": 0.33, "in_the_perfect_crystal": 0.83}, {"element": "Al", "count": 3, "mean_charge": 2.01, "in_the_perfect_crystal": 2.09}, {"element": "As", "count": 6, "mean_charge": -1.84, "in_the_perfect_crystal": -1.78}]}}}, "second_code": {"method": "Our DFT code repeated the stable states in r²SCAN as single points on VASP's structures and spins, with its own PAW files and its own energies of the elements. It then searched each for a lower electronic state, with the spin free and the atoms held. The structures, the band edges, any change in a larger supercell and any hydrogen-like estimate are taken from the first calculation, so those aren't checked.", "formation_energy_from_the_elements_in_mid_gap": {"VASP_eV": 2.36, "dft_eV": 2.36, "difference_as_percent": 0.0}, "search_by_charge": {"+1": "It found no state more than 0.05 eV lower.", "−1": "It found no state more than 0.05 eV lower."}}}, "HSE06": {"method": {"name": "HSE06 supercell at one k-point, with the atoms relaxed from where r²SCAN left them after a search in PBEsol, and corrected for its size, with r²SCAN's changes of energy in a larger supercell of 96 atoms", "program": "Our DFT code, after the semilocal runs in VASP 6.6.1, with our own scripts for the search, the relaxations and the size correction", "known_error": "As it's run here, against 9 measured levels of interstitials (all in Si or Ge), this method was 0.13 eV off on average, or 12% of the gap (28% at worst), where guessing mid-gap is 26% off. Any that it didn't find in the gap (2) count as at its edge. That missed our pass mark, since it lacked over a fifth of the levels. It gave no value for 1 more. The tests of the method as it's run here weren't blind: the calculation, and our rules for which values count, were refined after results on those cases had been seen, though nothing was fitted to them."}, "values": {"host_band_gap_eV": 2.15, "stable_charges": [1], "further_charges_may_be_stable": true, "transition_levels": []}}, "DD-RSH-CAM": {"method": {"name": "DD-RSH-CAM supercell at one k-point, with the atoms relaxed from where r²SCAN left them after a search in PBEsol, and corrected for its size, with r²SCAN's changes of energy in a larger supercell of 96 atoms", "program": "Our DFT code, after the semilocal runs in VASP 6.6.1, with our own scripts for the search, the relaxations and the size correction", "known_error": "As it's run here, against 9 measured levels of interstitials (all in Si or Ge), this method was 0.23 eV off on average, or 20% of the gap (54% at worst), and mostly too high, where guessing mid-gap is 26% off. Any that it didn't find in the gap (2) count as at its edge. That missed our pass mark, since it lacked over a fifth of the levels. It gave no value for 1 more. The tests of the method as it's run here weren't blind: the calculation, and our rules for which values count, were refined after results on those cases had been seen, though nothing was fitted to them."}, "values": {"host_band_gap_eV": 2.26, "stable_charges": [1], "further_charges_may_be_stable": true, "transition_levels": []}}}, "agreement": "The functionals r²SCAN, HSE06 and DD-RSH-CAM agree that this defect can turn positive (a donor level), and that it is stable at a charge of +1. A level counts here however deep it is, and needn't dope the crystal. Further charges may be stable in each. These results aren't independent: the hybrids start from r²SCAN's structures and spins, or from each other's, and try no other charge, and r²SCAN takes HSE06's band edges.", "formation_energy_from_the_elements_in_mid_gap": {"about": "The guest comes from its element at 0 K, and any atom that it replaces returns to its own, so no compound limits their chemical potentials. The Fermi level is in the middle of HSE06's gap, and each method has its own lowest charge there. The elements have r²SCAN's structures and magnetic orders in each method, but for weak moments and moves worth under 0.05 eV, and any change that r²SCAN found in a larger supercell is added in each. Unless it's noted otherwise, the r²SCAN and rev-vdW-DF2 values are VASP's, shifted by our DFT code's difference from it on single points in r²SCAN. The HSE06 value comes from the same code and supercells as its levels, with no dispersion forces. The rev-vdW-DF2 value comes from single points in VASP on r²SCAN's structures and spins, at each charge within 0.5 eV of the lowest in r²SCAN. HSE06's and rev-vdW-DF2's formation energies haven't been checked against measurements.", "r²SCAN": {"program": "VASP, shifted towards our DFT code", "charge": 1, "energy_eV": 2.36}, "HSE06": {"program": "our DFT code", "charge": 1, "energy_eV": 2.51, "by_charge_with_fermi_level_at_valence_band_top_eV": {"+1": 1.44}}, "rev-vdW-DF2": {"program": "VASP, shifted towards our DFT code", "charge": 1, "energy_eV": 2.21}, "agreement": {"on_the_sign": "they agree", "spread_eV": 0.3, "spread_as_percent_of_the_mean_size": 13}}, "explaining_quantities": {"about": "These are for the first supercell, and the charges that came out stable, except those whose energy is only an estimate. Each functional relaxes from the last one's structure, and stops once it's predicted to gain under 8 meV more (16 in r²SCAN, after its first step), so distances may be a few hundredths of an Å off its own minimum, or still the last one's. One k-point can split bonds that should be equal, by as much as 6% for a soft centre in a narrow gap, and so a splitting of that size doesn't show a real distortion. A guest's move off its site may be false too. Orbitals are Kohn–Sham ones at the supercell's one k-point, which misses the band edges, and count from that functional's own valence-band top with no correction for the cell's charge, so they aren't transition levels. The nearest atoms needn't all be bonded.", "host_band_edges_on_r²SCAN's_structure_with_the_mean_potentials_aligned": {"r²SCAN": {"valence_band_top_eV": 0.0, "conduction_band_bottom_eV": 1.87}, "HSE06": {"valence_band_top_eV": -0.21, "conduction_band_bottom_eV": 1.94}}, "host_static_permittivity_in_r²SCAN_principal_values": [11.2, 11.2, 11.2], "r²SCAN": {"moments_and_shares": "within VASP's atomic spheres", "by_charge": {"+1": {"nearest_atoms_Å": {"Al": [2.76, 2.76, 2.77], "In": [2.81], "As": [2.94, 2.94, 2.95, 2.96, 2.97, 2.97]}, "largest_move_of_a_host_atom_Å": 0.35, "the_cell's_moment_μB": 0, "highest_filled_orbital": {"eV": -0.51, "percent_on_the_guest": 1}, "lowest_empty_orbital": {"eV": 2.11, "percent_on_the_guest": 4}}, "-1": {"is_settled": false, "nearest_atoms_Å": {"As": [2.83, 2.92, 2.93, 3.09, 3.12, 3.12], "Al": [2.87, 2.9, 2.93], "In": [3.06]}, "largest_move_of_a_host_atom_Å": 1.6, "the_cell's_moment_μB": 0, "highest_filled_orbital": {"eV": 1.25, "percent_on_the_guest": 1}, "lowest_empty_orbital": {"eV": 2.27, "percent_on_the_guest": 4}}}}, "HSE06": {"moments_and_shares": "Hirshfeld's and Voronoi's, in our DFT code", "by_charge": {"+1": {"nearest_atoms_Å": {"Al": [2.77, 2.77, 2.77], "In": [2.83], "As": [2.92, 2.92, 2.92, 2.95, 2.95, 2.96]}, "largest_move_of_a_host_atom_Å": 0.36, "the_cell's_moment_μB": 0, "highest_filled_orbital": {"eV": -0.55, "percent_on_the_guest": 1}, "lowest_empty_orbital": {"eV": 2.41, "percent_on_the_guest": 1}}, "-1": {"is_settled": false, "nearest_atoms_Å": {"As": [2.81, 2.92, 2.93, 3.08, 3.1, 3.12], "Al": [2.87, 2.91, 2.95], "In": [3.05]}, "largest_move_of_a_host_atom_Å": 1.59, "the_cell's_moment_μB": 0, "highest_filled_orbital": {"eV": 1.32, "percent_on_the_guest": 1}, "lowest_empty_orbital": {"eV": 2.57, "percent_on_the_guest": 1}}}}, "DD-RSH-CAM": {"moments_and_shares": "Hirshfeld's and Voronoi's, in our DFT code", "by_charge": {"+1": {"nearest_atoms_Å": {"Al": [2.77, 2.77, 2.77], "In": [2.83], "As": [2.92, 2.92, 2.93, 2.94, 2.95, 2.95]}, "largest_move_of_a_host_atom_Å": 0.37, "the_cell's_moment_μB": 0, "highest_filled_orbital": {"eV": -0.56, "percent_on_the_guest": 1}, "lowest_empty_orbital": {"eV": 2.5, "percent_on_the_guest": 1}}, "-1": {"is_settled": false, "nearest_atoms_Å": {"As": [2.8, 2.92, 2.92, 3.07, 3.1, 3.12], "Al": [2.87, 2.91, 2.94], "In": [3.05]}, "largest_move_of_a_host_atom_Å": 1.58, "the_cell's_moment_μB": 0, "highest_filled_orbital": {"eV": 1.33, "percent_on_the_guest": 1}, "lowest_empty_orbital": {"eV": 2.66, "percent_on_the_guest": 1}}}}}, "structure": {"host": {"relaxed_in": "r²SCAN", "relaxed_by": "our DFT code", "cell": {"a": 5.781}, "sites": [["In", "1a", 0, 0, 0], ["Al", "3c", 0, 0.5, 0.5], ["As", "4e", 0.2605, 0.2605, 0.2605]], "starting_structure": "an ordered model of a disordered alloy, made by putting other elements into a structure from the Materials Project or the Crystallography Open Database and relaxing it with the learned potential PET-OMat"}, "defect_in_r²SCAN": {"supercell_vectors_Å": [[-5.781, -5.781, 5.781], [-5.781, 5.781, 5.781], [-5.781, 0.0, -11.561]], "the_16_nearest_atoms_from_the_guest_by_charge_Å": {"+1": [["Al", -1.62, -1.55, 1.62], ["Al", -1.63, 1.62, -1.54], ["Al", 1.55, 1.61, 1.62], ["In", 1.61, -1.63, -1.62], ["As", -0.08, 2.93, 0.08], ["As", -0.06, 0.06, 2.94], ["As", -2.94, 0.06, 0.06], ["As", -0.1, 0.06, -2.96], ["As", 2.96, 0.05, 0.1], ["As", -0.08, -2.97, 0.08], ["As", -2.72, 2.72, 2.71], ["Al", 1.38, 1.45, -4.32], ["Al", 4.34, 1.45, -1.37], ["Al", -1.49, -4.32, -1.42], ["Al", 1.42, -4.32, 1.49], ["Al", -1.5, -1.43, -4.32]], "-1, not settled": [["As", 2.8, -0.34, -0.23], ["Al", 1.41, -1.8, -1.73], ["Al", -1.84, 1.29, -1.83], ["As", -0.44, 2.85, -0.43], ["Al", -1.79, -1.88, 1.36], ["As", -0.37, -0.48, 2.87], ["In", 0.32, 2.14, 2.16], ["As", -0.31, -0.33, -3.06], ["As", -3.09, -0.33, -0.29], ["As", -0.29, -3.1, -0.28], ["Al", 4.12, 1.15, -1.59], ["Al", 1.19, 4.12, -1.66], ["Al", -1.69, 4.14, 1.22], ["Al", -1.7, 1.15, 4.16], ["Al", 4.13, -1.72, 1.22], ["Al", 1.23, -1.76, 4.15]]}}}, "notes": {"on all the methods": ["Charges from +1 to −1 were calculated, in a supercell of 48 atoms whose images lie 10.0 Å apart. There, at one mean-value k-point, away from Γ, VASP relaxed 87 defect structures with PBEsol, and then, with r²SCAN, the best at each charge that the defect held. A relaxation stops, often at its first step in the second functional, once it is predicted to gain under 4 meV more in the first or 8 meV in the second (16 after its first step), and that gain is counted. One that runs out of steps may have up to 50 meV left. The size correction (after Kumagai and Oba) uses a static permittivity of 11.2. Of the structures in PBEsol, 60 began from random places, at charges of +1, 0 and −1, and 18 of these came to no usable end. An earlier best structure at each such charge was also relaxed further in PBEsol, towards a tolerance of 0.2 meV. Where PBEsol left other forms near the best there, the lowest few were relaxed in r²SCAN too. Last, four in PBEsol began from the best structure of a nearby charge. That stage, with its finds carried to nearby charges, lowered the first supercell's own state by 0.26 eV at 0 and 0.88 eV at −1. Since the first supercell's size can decide between close structures, one more of them, at a charge of −1, was relaxed in r²SCAN in a larger one too. So was one that came of relaxing a winner's structure at a nearby charge in the first supercell, at a charge of 0. For the charge −1 such a structure lies 0.17 eV (8% of HSE06's gap) below the earlier choice there, and 0.04 eV below it in the first supercell. It takes that one's place in both cells. A structure that was replaced didn't go on to the hybrids, in which it could be the lower.", "At a charge of −1 the defect has more electrons than its kind usually holds. The extra electrons may be trapped on the host's atoms beside it, and no run shows whether they would be lower if trapped far away.", "Only its likeliest places and some random ones were calculated, so a lower one may have been missed.", "A guest that takes a host atom's site, and leaves that atom between the others, can count as this defect too, but the search often misses such forms. The values aren't compared with those of the two as separate defects, which may cost less.", "Only the nearest neighbours are listed, so longer bonds may be left out.", "Every value leaves out spin–orbit coupling, which in r²SCAN narrows the host's gap by 0.10 eV (5%).", "The host was relaxed with its symmetry kept. On a coarser k-mesh that both codes took, VASP's gap with the supercell's PAW files differs from our DFT code's in HSE06 by +0.001 eV (+0.0%), and in DD-RSH-CAM by +0.015 eV (+0.7%).", "DD-RSH-CAM's share of exact exchange comes from the electronic permittivity in r²SCAN, and wasn't made self-consistent. Fitted to the screening in the random-phase approximation on r²SCAN's bands, its inverse range is 1.19 Å⁻¹.", "The search can still miss a lower structure. In 91 settled defects of a random sample, twelve further random starting structures at each charge that they held lowered the least energy at some Fermi level by over 0.1 eV in 11, in r²SCAN's first supercell. The median of those falls was 0.4 eV (17% of the gap), and the largest 1.9 eV. Counting unstable charges too, 27 of 424 states fell by over 0.1 eV. This record's search had one more round than was tested there, and how often that still misses a structure wasn't measured.", "At a charge of 0, the search's last stage replaced its earlier state, for a gain of under 0.5 eV. That earlier state could still be the lower in a larger supercell or a hybrid.", "To scale any error here, 0.1 eV is 4.6% of this crystal's gap in HSE06. The tests and other runs of ours that the methods' notes cite mostly used earlier builds of the programs."], "on r²SCAN": ["Aligned by the mean electrostatic potential, HSE06's valence-band top lies 0.21 eV below r²SCAN's, and its conduction-band bottom 0.07 eV above r²SCAN's, whose gap is 1.87 eV with the supercell's settings. Unless it is said below, a deep level stays put while those edges move, so its depth changes by that edge's shift.", "With r²SCAN, VASP also relaxed the states that are stable or nearly so in a larger supercell, of 96 atoms whose images lie 14.2 Å apart, and corrected them likewise. That changed their energies by +0.02 eV at +1, +0.05 eV at 0 and −0.14 eV at −1. The results include those changes, while the structures are the first cell's. Any other charge takes the change of the nearest one that was repeated, or of that one's earlier structure where the larger cell chose another. Counting from the valence-band top, and with the structures that the larger cell chose, the first cell alone gave (+1/−1) at 2.00 eV. Not all of that is settled.", "At a charge of +1, it has 3 Al at 2.76 Å, 1 In at 2.81 Å and 6 As at 2.94 to 2.97 Å. At a charge of −1, it has 6 As at 2.83 to 3.12 Å, 3 Al at 2.87 to 2.93 Å and 1 In at 3.06 Å, and one In atom has moved 1.6 Å away from it.", "These energies put the crystal 11 meV per atom above its competing phases of other formulas, which is within the functional's error, so it is taken as level with them, which narrows the chemical potentials' range or fixes them. From its element at 0 K, whatever else that would form, it costs 0.97 eV less.", "A charge more negative than 0 would be unusual for this defect, and isn't counted. Whether a charge more negative than +1 is stable isn't known, since that turns on an energy that this method can't give.", "These numbers aren't settled, and are only for information. With the Fermi level at the valence-band top, the formation energy came out at 6.09 eV at a charge of −1. Counted from the valence-band top, the runs put the level (+1/−1) at 1.92 eV.", "The chemical potentials rest on energies at 0 K in r²SCAN, by our DFT code, of the elements, the host and any competing phases, each relaxed within its symmetry and searched for lower magnetic states in small cells. Those phases were picked from lists of known and predicted crystals by earlier calculations and learned potentials' estimates, so one may have been missed. Unmeasured cells that seem to be only the host with a little of the guest weren't counted.", "The potentials depend on a compound of which our lists have no measured structure. If it isn't really so stable, the defect would usually cost less."], "on HSE06": ["Our DFT code then relaxed the perfect cell and three of the defect's structures in HSE06, on the same lattice. The perfect cell's atoms moved by up to 0.01 Å, which gained 0.00 eV, and the defect's structures were given the same moves beforehand. The valence-band top and the gap of 2.15 eV are HSE06's by our DFT code for the crystal's own cell, whose atoms were relaxed likewise, but on a k-mesh and with its symmetry kept. That hardly changed the gap.", "The study in r²SCAN has these doubts. A charge more negative than 0 would be unusual for this defect, and isn't counted. Whether a charge more negative than +1 is stable isn't known, since that turns on an energy that this method can't give. The hybrid started only from its structures, so a level beside a charge of −1 isn't settled here either.", "At each structure's end our DFT code searched for a lower electronic state, with the net spin free. The atoms were held in that search, so it can miss a state that is lower only once they have moved. For the states that count it found none more than 0.03 eV lower.", "With r²SCAN, VASP also relaxed the states that are stable or nearly so in a larger supercell, of 96 atoms whose images lie 14.2 Å apart, and corrected them likewise. That changed their energies by +0.02 eV at +1, +0.05 eV at 0 and −0.14 eV at −1. HSE06 wasn't run in that cell, and its energies at those charges are given the same changes. Any other charge takes the change of the nearest one that was repeated, or of that one's earlier structure where the larger cell chose another.", "As the Fermi level rises through the gap, the defect's charge seems to go from +1 to −1. (+1/−1) isn't settled, and came out 1.93 eV above the valence-band top and 0.23 eV below the conduction-band bottom. It takes more than one electron at once (negative U), and there the charge 0 lies 0.17 eV higher by a hydrogen-like estimate.", "Counting from the valence-band top, the study from r²SCAN's energies, in the same gap, has (+1/−1) at 1.92 eV. Not all of that study's levels are settled.", "At a charge of +1, it has 3 Al at 2.77 Å, 1 In at 2.83 Å and 6 As at 2.92 to 2.96 Å. At a charge of −1, it has 6 As at 2.81 to 3.12 Å, 3 Al at 2.87 to 2.95 Å and 1 In at 3.05 Å, and one In atom has moved 1.6 Å away from it.", "The defect's own relaxation in HSE06 gained 0.01 eV at +1, 0.01 eV at 0 and 0.01 eV at −1."], "on DD-RSH-CAM": ["Our DFT code then relaxed the perfect cell and three of the defect's structures in DD-RSH-CAM, on the same lattice. The perfect cell's atoms hardly moved. The valence-band top and the gap of 2.26 eV are DD-RSH-CAM's by our DFT code for the crystal's own cell, whose atoms were relaxed likewise, but on a k-mesh and with its symmetry kept. That hardly changed the gap. DD-RSH-CAM's share of exact exchange falls from 100% at short range to 11% at long range, which is the inverse of the crystal's electronic permittivity, and is half way between at 0.4 Å.", "The study in r²SCAN has these doubts. A charge more negative than 0 would be unusual for this defect, and isn't counted. Whether a charge more negative than +1 is stable isn't known, since that turns on an energy that this method can't give. The hybrid started only from its structures, so a level beside a charge of −1 isn't settled here either.", "At each structure's end our DFT code searched for a lower electronic state, with the net spin free. The atoms were held in that search, so it can miss a state that is lower only once they have moved. For the states that count it found none more than 0.03 eV lower.", "With r²SCAN, VASP also relaxed the states that are stable or nearly so in a larger supercell, of 96 atoms whose images lie 14.2 Å apart, and corrected them likewise. That changed their energies by +0.02 eV at +1, +0.05 eV at 0 and −0.14 eV at −1. DD-RSH-CAM wasn't run in that cell, and its energies at those charges are given the same changes. Any other charge takes the change of the nearest one that was repeated, or of that one's earlier structure where the larger cell chose another.", "As the Fermi level rises through the gap, the defect's charge seems to go from +1 to −1. (+1/−1) isn't settled, and came out 2.00 eV above the valence-band top and 0.26 eV below the conduction-band bottom. It takes more than one electron at once (negative U), and there the charge 0 lies 0.21 eV higher by a hydrogen-like estimate.", "Counting from the valence-band top, the study from r²SCAN's energies, in HSE06's gap of 2.2 eV, has (+1/−1) at 1.92 eV. That puts (+1/−1) 0.23 eV below HSE06's conduction-band bottom. Not all of that study's levels are settled.", "At a charge of +1, it has 3 Al at 2.77 Å, 1 In at 2.83 Å and 6 As at 2.92 to 2.95 Å. At a charge of −1, it has 6 As at 2.80 to 3.12 Å, 3 Al at 2.87 to 2.94 Å and 1 In at 3.05 Å, and one In atom has moved 1.6 Å away from it.", "In DD-RSH-CAM some of the charge is in a band at a charge of 0, so that state is left out.", "The defect's own relaxation in DD-RSH-CAM gained 0.01 eV at +1 and 0.01 eV at −1."]}, "run_times": ["HSE06 single point, with a search for lower states, in our DFT code (48 atoms): 124 s on 8 vCPUs (AMD EPYC).", "HSE06 relaxation, with a search for lower states, in our DFT code, 4 runs (48 to 49 atoms): 80 to 329 s each on 8 vCPUs (AMD EPYC, Intel Xeon).", "HSE06 band edges of the host in our DFT code, 2 runs (8 atoms): 7 to 12 s each on 16 vCPUs (AMD EPYC).", "HSE06 relaxation of the host's own cell in our DFT code (8 atoms): 13 s on 8 vCPUs (AMD EPYC).", "DD-RSH-CAM single point, with a search for lower states, in our DFT code (48 atoms): 121 s on 8 vCPUs (AMD EPYC).", "DD-RSH-CAM relaxation, with a search for lower states, in our DFT code, 4 runs (48 to 49 atoms): 56 to 387 s each on 8 vCPUs (AMD EPYC, Intel Xeon).", "DD-RSH-CAM band edges of the host in our DFT code, 2 runs (8 atoms): 8 to 15 s each on 16 vCPUs (AMD EPYC).", "DD-RSH-CAM relaxation of the host's own cell in our DFT code (8 atoms): 19 s on 8 vCPUs (AMD EPYC).", "HSE06 single point of a reference in our DFT code (1 atoms): 9 s on 8 vCPUs (AMD EPYC).", "r²SCAN single point, with a search for lower states, in our DFT code, 3 runs (48 to 49 atoms): 37 to 89 s each on 8 vCPUs (AMD EPYC, Intel Xeon).", "r²SCAN single point of a reference in our DFT code (1 atoms): 6 s on 8 vCPUs (Intel Xeon)."]}